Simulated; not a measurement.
{"formula": "Cu7AlSe8", "space_group": "C2", "property": "band gap", "method": {"name": "HSE06, without phonons or spin–orbit coupling", "program": "dft", "known_error": "In our tests HSE06 closed several narrow gaps, of up to 0.3 eV, and an optical one of 0.75 eV. A zero can also be false where the real crystal has a lower symmetry."}, "notes": ["The calculation keeps the crystal's symmetry, so it could miss a gap that needs orbitals or charges to order, or atoms to pair."], "values": {"band_gap_eV": 0.0}, "structure": {"cell": {"a": 12.299, "b": 5.445, "c": 10.95, "beta": 116.42}, "sites": [["Cu", "2a", 0, 0, 0], ["Cu", "4c", -0.0007, 0.5099, 0.2474], ["Cu", "4c", 0.2484, 0.0234, 0.3729], ["Cu", "4c", 0.2498, 0.4975, 0.1249], ["Al", "2b", 0, 0.0145, 0.5], ["Se", "4c", 0.1207, 0.2583, 0.1832], ["Se", "4c", 0.1266, 0.755, 0.9402], ["Se", "4c", 0.1287, 0.2631, 0.6912], ["Se", "4c", 0.1253, 0.7621, 0.4347]], "relaxed_in": "r²SCAN", "starting_structure": "a guess, made by putting other elements into another crystal's structure, and relaxing or resizing it with learned potentials"}, "ground_state": {"method": "r²SCAN", "program": "dft", "energy_above_hull_meV_per_atom": 7, "band_gap_eV": 0.0, "magnetic_order": "none"}, "run_times": {"this_property": ["HSE06 single point with band energies (16 atoms, 64 k-points, bands at 11 k-points): 2.5 min on 16 vCPUs (AMD EPYC).", "HSE06 single point (16 atoms, 64 k-points): 87 s on 16 vCPUs (Intel Xeon).", "Together these used 62 vCPU-minutes."]}}